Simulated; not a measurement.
{"formula": "AlSb", "space_group": "F-43m", "property": "a dopant's or impurity's charge states, levels and formation energy", "of": {"defect": "Li on Al's site"}, "series": ["Guests on Al's site in AlSb (F-43m)", "Li on Al's site in different crystals"], "results": {"r²SCAN+rVV10": {"method": {"name": "r²SCAN+rVV10 supercell at one k-point, searched from several starting structures in PBEsol, corrected for its size, and set against HSE06's band edges, with the energies of the states that are stable or nearly so from a larger supercell of 128 atoms at four k-points", "program": "VASP 6.6.1 for the supercells and the alignment of the band edges, and our DFT code for the host's permittivities, gap in HSE06 and competing phases, with our own scripts for the search, the relaxations and the size correction", "known_error": "As it's run here, against 16 measured levels of s and p elements on a site (12 in Si or Ge), this method was 0.09 eV off on average, or 7% of the gap (34% at worst), where guessing mid-gap is 31% off. That passed our mark. It gave no value for 2 more. The tests of the method as it's run here weren't blind: the calculation, and our rules for which values count, were refined after results on those cases had been seen, though nothing was fitted to them. Localised holes have come out as much as 0.8 eV too deep, which for Zn in Ga₂O₃ was 108% of the measured depth. Formation energies were checked only for 8 interstitial 3d metals in Si, and were 0.43 eV (16%) from measured ones on average, and mostly too low.", "formation_energies": "They are VASP's, all raised by 0.04 eV, which is our DFT code's difference from it on single points at a charge of −2, each with its own elements. That is because VASP's PAW files here are lighter."}, "values": {"host_band_gap_in_HSE06_eV": 1.76, "stable_charges": [0, -1, -2], "further_charges_may_be_stable": true, "transition_levels": [{"charges": "0/-1", "above_valence_band_eV": null, "below_conduction_band_eV": null}, {"charges": "-1/-2", "rests_on": "the carrier's orbital in the distorted cell without it, which avoids self-interaction", "above_valence_band_eV": 0.62, "below_conduction_band_eV": 1.13}], "formation_energy_with_fermi_level_at_valence_band_top_eV": {"0": null, "-1": 2.22, "-2": 2.85}, "formation_energy_with_fermi_level_in_mid_gap_eV": 1.09, "growth_for_these_energies": {"favours_the_defect": "most", "chemical_potentials_from_elements_at_0_K_eV": {"Li": -1.01, "Al": -0.48}, "in_equilibrium_with": ["elemental Sb", "solid Li₃AlSb₂ from our own calculations"]}, "unpaired_electrons": {"-1": 1, "-2": 0}}, "bader_charges": {"method": "Bader's partition of r²SCAN+rVV10's density in our DFT code, on VASP's structures and spins, in units of e. They are usually much smaller than formal charges.", "by_the_cell's_charge": {"−2": {"guest": 0.84, "atom_that_it_replaces": 1.84, "nearest_neighbours": [{"element": "Sb", "count": 4, "mean_charge": -1.82, "in_the_perfect_crystal": -1.84}]}}}, "second_code": {"method": "Our DFT code repeated the stable states in r²SCAN+rVV10 as single points on VASP's structures and spins, with its own PAW files and its own energies of the elements. It then searched each for a lower electronic state, with the spin free and the atoms held. The structures, the band edges, any change in a larger supercell and any hydrogen-like estimate are taken from the first calculation, so those aren't checked. For a localised carrier only the closed shell at its structure was repeated, since its energy is taken from that.", "levels_above_valence_band": {"(−1/−2)": {"VASP_eV": 0.62, "dft_eV": 0.62, "difference_as_percent_of_the_gap": -0.3}}, "formation_energy_from_the_elements_in_mid_gap": {"VASP_eV": 0.52, "dft_eV": 0.56, "difference_as_percent": 8.5}, "search_by_charge": {"−2": "It found no state more than 0.05 eV lower."}}}, "HSE06": {"method": {"name": "HSE06 supercell at one k-point, with the atoms relaxed from where r²SCAN+rVV10 left them after a search in PBEsol, and corrected for its size, with r²SCAN+rVV10's changes of energy in a larger supercell of 128 atoms at four k-points", "program": "Our DFT code, after the semilocal runs in VASP 6.6.1, with our own scripts for the search, the relaxations and the size correction", "known_error": "As it's run here, against 18 measured levels of s and p elements on a site (13 in Si or Ge), this method was 0.08 eV off on average, or 9% of the gap (36% at worst), and mostly too high, where guessing mid-gap is 32% off. That passed our mark. The tests of the method as it's run here weren't blind: the calculation, and our rules for which values count, were refined after results on those cases had been seen, though nothing was fitted to them. It usually binds a localised hole less deeply than the study in r²SCAN does."}, "values": {"host_band_gap_eV": 1.76, "stable_charges": [0, -1, -2], "further_charges_may_be_stable": true, "transition_levels": [{"charges": "0/-1", "above_valence_band_eV": null, "below_conduction_band_eV": null}, {"charges": "-1/-2", "above_valence_band_eV": 0.59, "below_conduction_band_eV": 1.17, "doubt": "One of its states may have a widely spread carrier, so it is less sure"}]}}, "DD-RSH-CAM": {"method": {"name": "DD-RSH-CAM supercell at one k-point, with the atoms relaxed from where r²SCAN+rVV10 left them after a search in PBEsol, and corrected for its size, with r²SCAN+rVV10's changes of energy in a larger supercell of 128 atoms at four k-points", "program": "Our DFT code, after the semilocal runs in VASP 6.6.1, with our own scripts for the search, the relaxations and the size correction", "known_error": "As it's run here, against 16 measured levels of s and p elements on a site (13 in Si or Ge), this method was 0.10 eV off on average, or 10% of the gap (42% at worst), and mostly too high, where guessing mid-gap is 31% off. That passed our mark. It gave no value for 2 more. The tests of the method as it's run here weren't blind: the calculation, and our rules for which values count, were refined after results on those cases had been seen, though nothing was fitted to them. Localised holes have come out over 1 eV too deep, which for Li in MgO is over 150% of the measured depth."}, "values": {"host_band_gap_eV": 1.79, "stable_charges": [0, -1, -2], "further_charges_may_be_stable": true, "transition_levels": [{"charges": "0/-1", "above_valence_band_eV": null, "below_conduction_band_eV": null}, {"charges": "-1/-2", "above_valence_band_eV": 0.66, "below_conduction_band_eV": 1.13, "doubt": "One of its states may have a widely spread carrier, so it is less sure"}]}}}, "formation_energy_from_the_elements_in_mid_gap": {"about": "The guest comes from its element at 0 K, and any atom that it replaces returns to its own, so no compound limits their chemical potentials. The Fermi level is in the middle of HSE06's gap, and each method has its own lowest charge there. The elements have r²SCAN's structures and magnetic orders in each method, but for weak moments and moves worth under 0.05 eV, and any change that r²SCAN found in a larger supercell is added in each. Unless it's noted otherwise, the r²SCAN and rev-vdW-DF2 values are VASP's, shifted by our DFT code's difference from it on single points in r²SCAN. The HSE06 value comes from the same code and supercells as its levels, with no dispersion forces. The rev-vdW-DF2 value comes from single points in VASP on r²SCAN's structures and spins, at each charge within 0.5 eV of the lowest in r²SCAN. HSE06's and rev-vdW-DF2's formation energies haven't been checked against measurements.", "r²SCAN+rVV10": {"program": "VASP, shifted towards our DFT code", "charge": -2, "energy_eV": 0.56}, "HSE06": {"program": "our DFT code", "charge": -2, "energy_eV": 0.53, "by_charge_with_fermi_level_at_valence_band_top_eV": {"−1": 1.7, "−2": 2.29}}, "rev-vdW-DF2": {"program": "VASP, shifted towards our DFT code", "charge": -2, "energy_eV": 0.41}, "agreement": {"on_the_sign": "they agree", "spread_as_percent_of_the_mean_size": 30}}, "explaining_quantities": {"about": "These are for the first supercell, and the charges that came out stable, except those whose energy is only an estimate. Each functional relaxes from the last one's structure, and stops once it's predicted to gain under 8 meV more (16 in r²SCAN, after its first step), so distances may be a few hundredths of an Å off its own minimum, or still the last one's. One k-point can split bonds that should be equal, by as much as 6% for a soft centre in a narrow gap, and so a splitting of that size doesn't show a real distortion. A guest's move off its site may be false too. Orbitals are Kohn–Sham ones at the supercell's one k-point, which misses the band edges, and count from that functional's own valence-band top with no correction for the cell's charge, so they aren't transition levels. The nearest atoms needn't all be bonded.", "host_band_edges_on_r²SCAN+rVV10's_structure_with_the_mean_potentials_aligned": {"r²SCAN+rVV10": {"valence_band_top_eV": 0.0, "conduction_band_bottom_eV": 1.42}, "HSE06": {"valence_band_top_eV": -0.26, "conduction_band_bottom_eV": 1.49}}, "host_static_permittivity_in_r²SCAN_principal_values": [11.5, 11.5, 11.5], "r²SCAN+rVV10": {"moments_and_shares": "within VASP's atomic spheres", "nearest_atoms_of_the_replaced_atom_Å": {"Sb": [2.67, 2.67, 2.67, 2.67]}, "by_charge": {"-1": {"nearest_atoms_Å": {"Sb": [2.59, 2.6, 2.63, 2.76]}, "guest_off_its_site_Å": 0.1, "largest_move_of_a_host_atom_Å": 0.14, "percent_of_the_trapped_carrier_on_the_guest": 4}, "-2": {"no_atom_moved_in_this_functional": true, "nearest_atoms_Å": {"Sb": [2.58, 2.58, 2.59, 2.59]}, "guest_off_its_site_Å": 0.09, "largest_move_of_a_host_atom_Å": 0.14, "the_cell's_moment_μB": 0, "highest_filled_orbital": {"percent_on_the_guest": 3}, "lowest_empty_orbital": {"eV": 1.8, "percent_on_the_guest": 0}}}}, "HSE06": {"moments_and_shares": "Hirshfeld's and Voronoi's, in our DFT code", "nearest_atoms_of_the_replaced_atom_Å": {"Sb": [2.67, 2.67, 2.67, 2.67]}, "by_charge": {"-1": {"no_atom_moved_in_this_functional": true, "nearest_atoms_Å": {"Sb": [2.59, 2.6, 2.63, 2.76]}, "guest_off_its_site_Å": 0.1, "largest_move_of_a_host_atom_Å": 0.14, "the_cell's_moment_μB": 1, "moment_on_the_guest_μB": 0.04, "highest_filled_orbital": {"eV": 0.0, "percent_on_the_guest": 3}, "lowest_empty_orbital": {"eV": 0.47, "percent_on_the_guest": 8}}, "-2": {"nearest_atoms_Å": {"Sb": [2.59, 2.59, 2.6, 2.61]}, "guest_off_its_site_Å": 0.09, "largest_move_of_a_host_atom_Å": 0.13, "the_cell's_moment_μB": 0, "highest_filled_orbital": {"eV": 0.1, "percent_on_the_guest": 5}, "lowest_empty_orbital": {"eV": 2.14, "percent_on_the_guest": 0}}}}, "DD-RSH-CAM": {"moments_and_shares": "Hirshfeld's and Voronoi's, in our DFT code", "nearest_atoms_of_the_replaced_atom_Å": {"Sb": [2.67, 2.67, 2.67, 2.67]}, "by_charge": {"-1": {"nearest_atoms_Å": {"Sb": [2.59, 2.6, 2.64, 2.64]}, "guest_off_its_site_Å": 0.14, "largest_move_of_a_host_atom_Å": 0.17, "the_cell's_moment_μB": 1, "moment_on_the_guest_μB": 0.03, "highest_filled_orbital": {"eV": 0.01, "percent_on_the_guest": 3}, "lowest_empty_orbital": {"eV": 0.56, "percent_on_the_guest": 7}}, "-2": {"no_atom_moved_in_this_functional": true, "nearest_atoms_Å": {"Sb": [2.58, 2.58, 2.59, 2.59]}, "guest_off_its_site_Å": 0.09, "largest_move_of_a_host_atom_Å": 0.14, "the_cell's_moment_μB": 0, "highest_filled_orbital": {"eV": 0.11, "percent_on_the_guest": 5}, "lowest_empty_orbital": {"eV": 2.18, "percent_on_the_guest": 0}}}}}, "structure": {"host": {"relaxed_in": "r²SCAN+rVV10", "relaxed_by": "our DFT code", "cell": {"a": 6.158}, "sites": [["Al", "4a", 0, 0, 0], ["Sb", "4c", 0.25, 0.25, 0.25]], "starting_structure": "a measured one from the Crystallography Open Database"}, "defect_in_r²SCAN+rVV10": {"supercell_vectors_Å": [[9.237, 0.0, -9.237], [0.0, 9.237, -9.237], [9.237, 9.237, 0.0]], "the_16_nearest_atoms_from_the_guest_by_charge_Å": {"-1": [["Sb", -1.49, 1.57, -1.43], ["Sb", 1.45, 1.55, 1.5], ["Sb", 1.55, -1.49, -1.51], ["Sb", -1.61, -1.53, 1.64], ["Al", 0.04, -2.99, -3.06], ["Al", -3.04, 0.16, -3.02], ["Al", 3.09, -2.99, -0.01], ["Al", 3.06, 0.07, -3.02], ["Al", -3.1, -3.0, 0.03], ["Al", 3.04, 0.16, 3.06], ["Al", 0.0, -2.99, 3.12], ["Al", -0.06, 3.13, -3.0], ["Al", 3.02, 3.12, 0.08], ["Al", -3.07, 0.13, 3.1], ["Al", -3.04, 3.16, -0.03], ["Al", 0.06, 3.15, 3.06]], "-2": [["Sb", -1.52, -1.41, 1.54], ["Sb", 1.54, -1.41, -1.51], ["Sb", 1.46, 1.56, 1.46], ["Sb", -1.45, 1.58, -1.45], ["Al", 0.08, -2.97, -3.05], ["Al", -3.05, -2.97, 0.08], ["Al", -0.06, -2.97, 3.07], ["Al", 3.07, -2.97, -0.05], ["Al", -3.02, 0.16, -3.02], ["Al", 3.04, 0.16, 3.04], ["Al", 3.08, 0.04, -3.06], ["Al", -3.06, 0.04, 3.08], ["Al", -0.04, 3.13, -3.03], ["Al", 0.06, 3.13, 3.05], ["Al", -3.04, 3.13, -0.04], ["Al", 3.05, 3.13, 0.06]]}}}, "notes": {"on all the methods": ["Charges from 0 to −2 were calculated, in a supercell of 54 atoms whose images lie 13.1 Å apart. There, at one mean-value k-point, away from Γ, VASP relaxed 16 defect structures with PBEsol, and then, with r²SCAN+rVV10, the best at each charge that the defect held. A relaxation stops, often at its first step in the second functional, once it is predicted to gain under 4 meV more in the first or 8 meV in the second (16 after its first step), and that gain is counted. One that runs out of steps may have up to 50 meV left. The size correction (after Kumagai and Oba) uses a static permittivity of 11.5. Of the structures in PBEsol, 8 began from random distortions, at charges of −1 and −2. Where PBEsol left other forms near the best there, the lowest few were relaxed in r²SCAN+rVV10 too. That stage found no clearly lower state that is counted.", "Only the nearest neighbours are listed, so longer bonds may be left out.", "Every value leaves out spin–orbit coupling, which in r²SCAN+rVV10 narrows the host's gap by 0.21 eV (14%).", "The host was relaxed with its symmetry kept. On a coarser k-mesh that both codes took, VASP's gap with the supercell's PAW files differs from our DFT code's in HSE06 by +0.052 eV (+3.0%), and in DD-RSH-CAM by +0.204 eV (+11.4%). The conduction-band bottom is set by our DFT code's gap, so depths below it from VASP's cells would change by as much against VASP's own.", "DD-RSH-CAM's share of exact exchange comes from the electronic permittivity in r²SCAN, and wasn't made self-consistent. Fitted to the screening in the random-phase approximation on r²SCAN's bands, its inverse range is 1.14 Å⁻¹.", "The search can still miss a lower structure. In 91 settled defects of a random sample, twelve further random starting structures at each charge that they held lowered the least energy at some Fermi level by over 0.1 eV in 11, in r²SCAN's first supercell. The median of those falls was 0.4 eV (17% of the gap), and the largest 1.9 eV. Counting unstable charges too, 27 of 424 states fell by over 0.1 eV. This record's values include no such further random structures.", "To scale any error here, 0.1 eV is 5.7% of this crystal's gap in HSE06. The tests and other runs of ours that the methods' notes cite mostly used earlier builds of the programs."], "on r²SCAN+rVV10": ["Aligned by the mean electrostatic potential, HSE06's valence-band top lies 0.26 eV below r²SCAN+rVV10's, and its conduction-band bottom 0.07 eV above r²SCAN+rVV10's, whose gap is 1.42 eV with the supercell's settings. Unless it is said below, a deep level stays put while those edges move, so its depth changes by that edge's shift.", "With r²SCAN+rVV10, VASP also relaxed the states that are stable or nearly so in a larger supercell, of 128 atoms whose images lie 17.4 Å apart, and corrected them likewise. That changed their energies by +0.07 eV at −1, +0.08 eV at −1 with the hole trapped and −0.02 eV at −2. In that cell they and the perfect crystal were last relaxed with four k-points in place of one, which by itself changed their energies by up to 0.01 eV, except that a state with a trapped or a widely spread carrier kept one, and takes that change from a state without it. The results include those changes, while the structures and the relaxation that follows a capture are the first cell's. Any other charge takes the change of the nearest one that was repeated without a trapped carrier. Counting from the valence-band top, the first cell alone gave (0/−1) not settled; (−1/−2) at 0.72 eV.", "The level (0/−1) isn't given: a further hole may well be held like the one before it, but this method can't show how deeply. At the level (−1/−2) the hole is localised on and around one Sb (one with 3 Al and 1 Li neighbours), though it is at the point of spreading. Its energy is taken from the orbital that it empties, in the distorted cell with that orbital filled, since r²SCAN would spread it out, and moves with the valence-band top from r²SCAN to HSE06. It isn't known whether the defect can turn positive.", "At a charge of −2, it has 4 Sb at 2.58 Å, where Al had 4 Sb at 2.67 Å. At a charge of −1 the defect has the localised hole. 29% of its orbital is on one Sb, with 26% in all on two more Sb, up to 4.5 Å away. The first Sb's bond to Li, of 2.58 Å, lengthens by 0.18 Å, and its 3 bonds to Al, of 2.62 Å, lengthen by between 0.01 and 0.03 Å. The Sb moves 0.18 Å relative to those neighbours.", "The following capture's numbers are only for information, and aren't settled, since the carrier is loosely trapped, and in an earlier test in GaN such a one's emission came out 0.8 eV too low, or 23% of its gap. At a charge of −1 the defect can capture an electron from the conduction-band bottom, which frees 1.13 eV. The atoms then move, by 2.6 amu^½ Å in mass-weighted distance, and give 0.15 eV to phonons, so the emission peaks at 0.98 eV. Of that relaxation, 0.02 eV is the correction for the cell's size, mostly for the ions' polarisation beyond it. The motion and its forces are only those within the cell. By the forces that set off that motion, the phonons' mean energy is 34 meV, and so the Huang–Rhys factor is 4.6. That makes the band 0.17 eV wide at half its height in the cold, and 0.22 eV at 300 K. The two states' parabolas cross 1.6 eV up, which is the classical barrier to capture without light. Any error in HSE06's gap passes into these energies.", "These numbers aren't settled, and are only for information. With the Fermi level at the valence-band top, the formation energy came out at 2.17 eV or less at a charge of 0. A bound isn't a run's energy, but that of the next charge with a weakly bound carrier added.", "With the Fermi level less than 0.33 eV below the conduction-band bottom its energy is below zero, so it would form until it had pushed the Fermi level back.", "In GaN, two holes that spread as far over their neighbours as this one still came out about 0.2 eV too deep, or 6% of its gap, in the larger supercell.", "The chemical potentials rest on energies at 0 K in r²SCAN+rVV10, by our DFT code, of the elements, the host and any competing phases, each relaxed within its symmetry and searched for lower magnetic states in small cells. Those phases were picked from lists of known and predicted crystals by earlier calculations and learned potentials' estimates, so one may have been missed. Unmeasured cells that seem to be only the host with a little of the guest weren't counted.", "The potentials depend on a compound of which our lists have no measured structure. If it isn't really so stable, the defect would usually cost less."], "on HSE06": ["Our DFT code then relaxed the perfect cell and three of the defect's structures in HSE06, on the same lattice but without dispersion forces. The perfect cell's atoms hardly moved. The valence-band top is the perfect cell's highest level, moved by HSE06's step from its k-point to the true top, and the gap of 1.8 eV is HSE06's by our DFT code.", "At each structure's end our DFT code searched for a lower electronic state, with the net spin free. The atoms were held in that search, so it can miss a state that is lower only once they have moved. For the states that count it found none more than 0.03 eV lower.", "With r²SCAN+rVV10, VASP also relaxed the states that are stable or nearly so in a larger supercell, of 128 atoms whose images lie 17.4 Å apart, and corrected them likewise. That changed their energies by +0.08 eV at −1 and −0.02 eV at −2. In that cell they and the perfect crystal were last relaxed with four k-points in place of one, which by itself changed their energies by up to 0.01 eV, except that a state with a trapped or a widely spread carrier kept one, and takes that change from a state without it. HSE06 wasn't run in that cell, and its energies at those charges are given the same changes. Any other charge takes the change of the nearest one that was repeated without a trapped carrier. Where its own hole is spread and not trapped, that state takes the change of the one without it.", "As the Fermi level rises through the gap, the defect's charge goes from 0 to −1, then −2. (0/−1) isn't settled: at a charge of 0, a further hole may well be held like the one before it, but this method can't show by how much. (−1/−2) lies 0.59 eV above the valence-band top and 1.17 eV below the conduction-band bottom. It isn't known whether the defect can turn positive.", "Counting from the valence-band top, the study from r²SCAN+rVV10's energies, in the same gap, has (0/−1) not settled; (−1/−2) at 0.62 eV. That study's energy at a charge of −1 isn't plain r²SCAN's, whose self-interaction tends to spread a carrier. The trapped hole's energy is taken from its orbital, as calculated in the same structure without that carrier.", "At a charge of −2, it has 4 Sb at 2.60 Å, where Al had 4 Sb at 2.67 Å. At a charge of −1, with one unpaired electron and 45% of the atoms' spin on two Sb, it has 4 Sb at 2.59 to 2.76 Å, where Al had 4 Sb at 2.67 Å.", "The defect's own relaxation in HSE06 gained 0.00 eV at −1 and 0.01 eV at −2. At a charge of −1 a carrier has a wide orbital, which in so small a cell gains up to 0.08 eV too much by exchange with itself, so it may be bound that much less. With self-interaction taken out, the study in r²SCAN traps a hole 0.62 eV from the valence-band top, at a charge of −1. Methods can differ by half an eV or more on such a carrier, even on one structure.", "The following capture's numbers are only for information, and aren't settled, since a carrier has a wide orbital, which so small a cell confines. At a charge of −1 the defect can capture an electron from the conduction-band bottom, which frees 1.17 eV. The atoms then move, by 2.4 amu^½ Å in mass-weighted distance, and give 0.16 eV to phonons, so the emission peaks at 1.01 eV. Of that relaxation, 0.02 eV is the correction for the cell's size, mostly for the ions' polarisation beyond it. The motion and its forces are only those within the cell. By the forces that set off that motion, the phonons' mean energy is 33 meV, and so the Huang–Rhys factor is 4.8. That makes the band 0.17 eV wide at half its height in the cold, and 0.23 eV at 300 K. The two states' parabolas cross 1.6 eV up, which is the classical barrier to capture without light. Any error in HSE06's gap passes into these energies."], "on DD-RSH-CAM": ["Our DFT code then relaxed the perfect cell and three of the defect's structures in DD-RSH-CAM, on the same lattice but without dispersion forces. The perfect cell's atoms hardly moved. The valence-band top is the perfect cell's highest level, moved by DD-RSH-CAM's step from its k-point to the true top, and the gap of 1.8 eV is DD-RSH-CAM's by our DFT code. DD-RSH-CAM's share of exact exchange falls from 100% at short range to 10% at long range, which is the inverse of the crystal's electronic permittivity, and is half way between at 0.4 Å.", "At each structure's end our DFT code searched for a lower electronic state, with the net spin free. The atoms were held in that search, so it can miss a state that is lower only once they have moved. For the states that count it found none more than 0.03 eV lower.", "With r²SCAN+rVV10, VASP also relaxed the states that are stable or nearly so in a larger supercell, of 128 atoms whose images lie 17.4 Å apart, and corrected them likewise. That changed their energies by +0.08 eV at −1 and −0.02 eV at −2. In that cell they and the perfect crystal were last relaxed with four k-points in place of one, which by itself changed their energies by up to 0.01 eV, except that a state with a trapped or a widely spread carrier kept one, and takes that change from a state without it. DD-RSH-CAM wasn't run in that cell, and its energies at those charges are given the same changes. Any other charge takes the change of the nearest one that was repeated without a trapped carrier. Where its own hole is spread and not trapped, that state takes the change of the one without it.", "As the Fermi level rises through the gap, the defect's charge goes from 0 to −1, then −2. (0/−1) isn't settled: at a charge of 0, a further hole may well be held like the one before it, but this method can't show by how much. (−1/−2) lies 0.66 eV above the valence-band top and 1.13 eV below the conduction-band bottom. It isn't known whether the defect can turn positive.", "Counting from the valence-band top, the study from r²SCAN+rVV10's energies, in HSE06's gap of 1.8 eV, has (0/−1) not settled; (−1/−2) at 0.62 eV. That puts (−1/−2) 1.13 eV below HSE06's conduction-band bottom. That study's energy at a charge of −1 isn't plain r²SCAN's, whose self-interaction tends to spread a carrier. The trapped hole's energy is taken from its orbital, as calculated in the same structure without that carrier.", "At a charge of −2, it has 4 Sb at 2.58 Å, where Al had 4 Sb at 2.67 Å. At a charge of −1, with one unpaired electron and 48% of the atoms' spin on three Sb, it has 4 Sb at 2.59 to 2.64 Å, where Al had 4 Sb at 2.67 Å.", "The defect's own relaxation in DD-RSH-CAM gained 0.01 eV at −1 and 0.00 eV at −2. At a charge of −1 a carrier has a wide orbital, which in so small a cell gains up to 0.16 eV too much by exchange with itself, so it may be bound that much less. With self-interaction taken out, the study in r²SCAN traps a hole 0.62 eV from the valence-band top, at a charge of −1. Methods can differ by half an eV or more on such a carrier, even on one structure.", "The following capture's numbers are only for information, and aren't settled, since a carrier has a wide orbital, which so small a cell confines. At a charge of −1 the defect can capture an electron from the conduction-band bottom, which frees 1.13 eV. The atoms then move, by 1.9 amu^½ Å in mass-weighted distance, and give 0.11 eV to phonons, so the emission peaks at 1.03 eV. By the forces that set off that motion, the phonons' mean energy is 34 meV, and so the Huang–Rhys factor is 3.1. That makes the band 0.14 eV wide at half its height in the cold, and 0.19 eV at 300 K. The two states' parabolas cross 2.5 eV up, which is the classical barrier to capture without light. Any error in DD-RSH-CAM's gap passes into these energies."]}, "run_times": ["HSE06 single point, with a search for lower states, in our DFT code, 2 runs (54 atoms): 125 to 173 s each on 8 vCPUs (AMD EPYC, Intel Xeon).", "HSE06 relaxation, with a search for lower states, in our DFT code, 4 runs (54 atoms): 87 to 872 s each on 8 vCPUs (AMD EPYC, Intel Xeon).", "HSE06 band edges of the host in our DFT code (2 atoms): 5 s on 16 vCPUs (AMD EPYC).", "DD-RSH-CAM single point, with a search for lower states, in our DFT code, 2 runs (54 atoms): 107 to 146 s each on 8 vCPUs (AMD EPYC).", "DD-RSH-CAM relaxation, with a search for lower states, in our DFT code, 4 runs (54 atoms): 109 to 704 s each on 8 vCPUs (AMD EPYC, Intel Xeon).", "DD-RSH-CAM band edges of the host in our DFT code (2 atoms): 6 s on 16 vCPUs (AMD EPYC).", "HSE06 single point of a reference in our DFT code, 2 runs (1 atoms): 7 to 11 s each on 8 vCPUs (AMD EPYC).", "r²SCAN+rVV10 single point, with a search for lower states, in our DFT code, 3 runs (54 atoms): 39 to 56 s each on 8 vCPUs (AMD EPYC, Intel Xeon).", "r²SCAN+rVV10 single point of a reference in our DFT code, 2 runs (1 atoms): 4 s each on 8 vCPUs (Intel Xeon)."]}